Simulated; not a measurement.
{"formula": "SnVS3", "space_group": "Pnma", "property": "magnetic ground state among collinear orders", "method": {"name": "r²SCAN+rVV10", "program": "dft", "known_error": "On metals of V to Ni other than oxides and halides in our tests, it told rightly whether a magnet has a net moment or is an antiferromagnet in 82 of 96, made strong magnets' net moments 14% too large on average, and gave moments to 13 of 22 that have no magnetic order. Its competing phases and elements may have used any of our builds. Put on one zero, their energies agreed within 0.13 meV per atom in nine of ten, but about one magnetic run in fifty ended in another state."}, "notes": ["The moments are spins alone, and a site's is that within a sphere whose radius is about 0.4 of its atom's shortest bond.", "A label such as S1 counts that element's sites, in the structure's order.", "The values with spin–orbit coupling rest on a further run, with no atom moved and the spins started along c. All the others leave it out.", "The polarisation is averaged over about 0.1 eV.", "Moments that are too large can reverse the polarisation's sign, as they do in iron.", "In our tests, without rVV10, r²SCAN made most magnetic metals' net moments too large, a few by over half. A weak moment can be several times too large, and even a large one may not be real.", "Without a U, r²SCAN+rVV10 can turn an insulating sulfide or selenide with moments into a metal, as r²SCAN did GaV₄S₈ in our tests, though most such metals had no gap in HSE06 either."], "caution": "Some of these results are doubtful; see the notes after them.", "structure": {"cell": {"a": 8.552, "b": 3.621, "c": 13.01}, "sites": [["Sn", "4c", 0.0292, 0.25, 0.1599], ["V", "4c", 0.1471, 0.25, 0.5366], ["S", "4c", 0.0045, 0.25, 0.3885], ["S", "4c", 0.1812, 0.25, 0.9832], ["S", "4c", 0.2728, 0.25, 0.7055]], "relaxed_in": "r²SCAN+rVV10", "starting_structure": "a calculated one from the Alexandria database"}, "values": {"magnetic_order": "ferromagnetic", "kind_of_order_is_decided_in_this_method": true, "net_moment_μB_per_formula_unit": 1.2, "magnetisation_T": 0.14, "site_moments_μB": {"Sn": -0.05, "V": 1.35, "S1": -0.11, "S2": -0.1, "S3": -0.08}, "spin_polarisation_at_fermi_level_percent": 66, "with_spin_orbit": {"sizes_of_spin_moments_μB": {"V": 1.36}, "net_spin_moment_μB_per_formula_unit": 1.22}, "without_it_on_the_same_k_points": {"sizes_of_spin_moments_μB": {"V": 1.36}, "net_spin_moment_μB_per_formula_unit": 1.22}, "list_of_orders": [{"order": "parallel spins", "energy_meV_per_magnetic_atom": 0}, {"order": "spins opposed in none of the V–V pairs at 3.23 Å, none at 6.38 Å, half at 6.97 Å and half at 7.00 Å", "energy_meV_per_magnetic_atom": 10.5}, {"order": "spins opposed in none of the V–V pairs at 3.23 Å, all at 6.38 Å, half at 6.97 Å and half at 7.00 Å", "energy_meV_per_magnetic_atom": 11.8}, {"order": "spins opposed in none of the V–V pairs at 3.23 Å, none at 6.38 Å, all at 6.97 Å and all at 7.00 Å", "energy_meV_per_magnetic_atom": 22}, {"order": "spins opposed in all of the V–V pairs at 3.23 Å, all at 6.38 Å, none at 6.97 Å and all at 7.00 Å", "energy_meV_per_magnetic_atom": 83}]}, "ground_state": {"method": "r²SCAN+rVV10", "program": "dft", "energy_above_hull_meV_per_atom": 92}, "notes_on_the_results": {"notes": ["By their coarse meshes of k-points, the list's energies can be several meV off.", "This is the lowest state found from 12 collinear starts. The list's distances and energies, per V, are from rougher runs with fewer k-points, on the structure relaxed from parallel spins. With the two compared states relaxed and with the full k-points, the best other state lies 9.5 meV per V higher. The list leaves out further states, from +77 up."]}}